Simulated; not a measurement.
{"formula": "FeCo6Al5", "space_group": "Cmmm", "property": "vacancy", "of": {"defect": "Fe vacancy", "ends_as": "Co on Fe's site beside a vacancy of Co", "charge": 0}, "method": {"name": "r²SCAN supercell, relaxed in a fixed cell", "program": "dft", "known_error": "In 25 pure metals the vacancy's energy was 0.3 eV from the measured one on average and up to 1.1 eV off; no alloy or metallic compound was checked, and of magnetic compounds only two oxides, whose O vacancies were 0.3 and 0.9 eV too high."}, "notes": ["It is in an antiferromagnetic supercell of 72 atoms that repeats every 8.6 Å.", "In the compound the chemical potential of Fe is at most its element's, and wherever it is lower, the vacancy costs less by as much.", "The remaining notes are on the crystal's structure and ground state.", "r²SCAN puts the magnetic metals Cr, Fe and Co too low in energy beside many of their compounds, so one that has been made can seem unstable, most of all where that element is among its competing phases.", "r²SCAN can give a metal moments that are too large, or that the real one lacks, and can choose the wrong order."], "structure": {"cell": {"a": 4.038, "b": 12.133, "c": 5.589}, "sites": [["Fe", "2a", 0, 0, 0], ["Co", "4l", 0, 0.5, 0.2484], ["Co", "8n", 0, 0.1655, 0.2492], ["Al", "2d", 0, 0, 0.5], ["Al", "4i", 0, 0.3335, 0], ["Al", "4j", 0, 0.3322, 0.5]], "relaxed_in": "r²SCAN", "starting_structure": "a calculated one from the Alexandria database"}, "values": {"formation_energy_with_its_atom_put_in_its_element_eV": 1.92, "the_same_with_no_atom_moved_eV": 3.18, "element_as": "ferromagnetic bcc Fe (space group Im-3m)", "change_of_net_moment_muB": 1.2}, "ground_state": {"method": "r²SCAN", "program": "dft", "energy_above_hull_meV_per_atom": 31, "magnetic_order": "antiferromagnetic"}, "notes_on_the_results": {"notes": ["Relaxing moves the nearest atoms: 8 Co by 0.01 to 2.38 Å inwards; 6 Al by 0.01 Å inwards on average. One Co atom moves into the empty site and leaves its own, so the defect is an antisite beside a vacancy of Co. The distances that shorten by 0.4 Å or more, to under 3.6 Å, are 2 Co–Co from 2.85 to 2.42 Å, 3 Co–Co from 3.99 to 2.45 Å, 1 Co–Co from 4.89 to 2.47 Å and 3 Al–Co from 4.69 to 2.89 Å.", "A learned potential (PET-OMat) gave DFT its first guess. It also pushed the atoms around this vacancy to look for other minima, and the lowest that it reached in that way led DFT to the form that counts. Such a search can miss a still lower one. Also relaxed: the same site from its first guess, 1.23 eV higher (its largest move is Al's 0.02 Å). That comparison is only on the relaxation's coarser k-points."]}, "run_times": {"this_property": ["The learned potential PET-OMat, relaxations of a supercell with a vacancy (71 atoms, 1 defect position): 32 s on 16 vCPUs (AMD EPYC).", "r²SCAN relaxation in a fixed cell, 3 runs (32 k-points, spin-polarised, 4 steps): from 98 s to 2.6 min (both of those: 71 atoms) on 16 vCPUs (AMD EPYC), summing to 6.7 min.", "r²SCAN single point, 2 runs (24 atoms, spin-polarised): 32 s (96 k-points) and 4.1 min (576 k-points) on 4 vCPUs.", "r²SCAN single point, 2 runs (71 atoms, spin-polarised): 3.4 min (32 k-points) and 6.8 min (192 k-points) on 16 vCPUs (AMD EPYC).", "Together these used 4.9 vCPU-hours.", "Its runs, timed or not, include those on the perfect crystal, but not any shared ones behind its element's energy."]}}